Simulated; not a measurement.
{"formula": "FeTaO4", "space_group": "P2/c", "property": "refractive index and optical absorption", "method": {"name": "r²SCAN+U by independent particles, moved to HSE06's gap, without excitons, local fields, phonons or spin–orbit coupling", "program": "dft", "known_error": "We have no test on magnets, and in our tests on 54 other crystals with direct gaps over 1.2 eV, it missed the refractive index measured below the gap by 3% on average."}, "notes": ["In a magnet one shift for all transitions is crude, and those within an ion's own shell, which colour many such crystals, are missing.", "The onsets share the error of HSE06's gap. In our tests on 44 magnetic insulators of 3d metals, HSE06 missed the measured gap, mostly an edge of absorption, by 0.7 eV on average, and was usually too wide.", "The remaining notes are on the crystal's structure and ground state.", "In our tests on oxides, the gap in r²SCAN with a U missed measured ones by 0.5 eV on average, and was about as often too wide as too narrow.", "r²SCAN+U can choose the wrong magnetic order, or give one to a crystal that really has none."], "values": {"refractive_index_at_long_wavelengths": 2.24, "electronic_permittivity": 5.03, "refractive_index_at_589_nm": 2.33, "refractive_index_at_589_nm_by_polarisation": {"along b": 2.27, "nearly perpendicular to the ab plane": 2.34, "at 8° from a": 2.38}, "birefringence_at_long_wavelengths": 0.092, "birefringence_at_589_nm": 0.11, "abbe_number": 19, "onset_of_direct_absorption_at_1_per_μm_eV": 3.73, "onset_above_band_gap_eV": 0.09, "onset_of_direct_absorption_at_10_per_μm_eV": 4.08, "direct_absorption_at_589_nm_per_μm": 0, "efficiency_of_an_ideal_solar_cell_0.5_μm_thick_by_direct_absorption_percent": 0.5}, "structure": {"cell": {"a": 4.654, "b": 5.629, "c": 5.013, "beta": 90.14}, "sites": [["Fe", "2e", 0, 0.165, 0.25], ["Ta", "2f", 0.5, 0.6782, 0.25], ["O", "4g", 0.2316, 0.1159, 0.9153], ["O", "4g", 0.2755, 0.3873, 0.4228]], "relaxed_in": "r²SCAN+U (U = 2.5 eV on Fe)", "starting_structure": "a calculated one from the Alexandria database"}, "ground_state": {"method": "r²SCAN+U", "program": "dft", "energy_above_hull_meV_per_atom": 0, "magnetic_order": "antiferromagnetic"}, "notes_on_the_results": {"notes": ["Every transition is moved up by 1.01 eV, which makes the least direct gap 3.67 eV, as in HSE06. The band gap in HSE06 is 3.64 eV, and without phonons nothing is absorbed between the two.", "The transition across r²SCAN+U's least direct gap is weak: its Kane energy 2|p|²/m is 0.02 eV, as a mean over polarisations. The first transition at that point whose mean Kane energy is 1 eV or more lies 2.62 eV higher.", "The polarisations' onsets lie close together: their spread, from where one reaches 1 per μm to where all do, is 0.07 eV.", "Up to 11 eV, the mean ε₂, smoothed, has peaks of 4.8 at 4.8 eV and 7.0 at 6.7 eV."]}, "run_times": {"this_property": ["HSE06 single point with band energies (24 atoms, 36 k-points, bands at 11 k-points, spin-polarised): 81 s on 16 vCPUs (AMD EPYC).", "r²SCAN+U single point with independent-particle optics, 2 runs (24 atoms, 150 k-points, spin-polarised): 25 s (1 k-point for the optics, 75 empty bands) and 20 min (102 empty bands) on 16 vCPUs (AMD EPYC).", "Together these used 5.9 vCPU-hours."]}}